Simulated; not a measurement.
{"defect": "a vacancy of O", "place": "9.0 Å from the electrode's outer plane at interface 2, in the orthorhombic Hf₀.₅Zr₀.₅O₂", "stack": "orthorhombic Hf₀.₅Zr₀.₅O₂ between W(001) electrodes", "series": ["A vacancy of O (3-fold in the interior), in a stack of orthorhombic Hf₀.₅Zr₀.₅O₂ between W(001) electrodes, by its depth", "A vacancy of O in the middle of the oxide, for orthorhombic Hf₀.₅Zr₀.₅O₂ between electrodes, by the electrode"], "model": "The clean cell has 258 atoms and an area of 133 Å², with sides of 11.4 and 11.7 Å. It repeats the electrode and the oxide with no vacuum, so it's a shorted capacitor with two interfaces, whose outer planes of metal are 18.3 Å apart. The electrode is 6 atomic planes of bcc W(001). It's strained by +3.0% and −1.2% in the plane, to fit the oxide, which has r²SCAN's lattice. The oxide has its exact formula, with no further oxygen for the electrode. Its interior is polarised across the layers, from interface 2 towards interface 1, and its planes of Hf and Zr alternate. From interface 1 to 2, its planes of 10 cations have 10, 20, 20, 20, 20, 18 and 12 O atoms before, between and after them. At interface 2 the electrode has drawn O outwards, so that the oxide's outer layers there are rebuilt and have O vacancies of their own. The learned potential PET-MAD annealed its faces from 2200 K, with springs that kept the electrode whole and the layers from mixing. r²SCAN took the lowest of 3 such stacks, tried 14 local disturbances on it (none of the last round lowered it by over 0.06 eV), and relaxed its atoms and period. It is one model, and a real interface has many structures.", "method": "Plane-wave PAW DFT, with waves that fade out about a cutoff of 510 eV and end at 561, a shifted 2×2×1 k-mesh and 0.2 eV of Gaussian smearing, extrapolated to none. The meta-GGA r²SCAN and the screened hybrid HSE06 each relaxed all the atoms, and the meta-GGA LAK is a single point on r²SCAN's structures. Each functional's last run had a search for lower electronic states, and a free spin unless a note says otherwise. A hybrid gives the oxide the widest gap of these, and is the least suited to the metal. The learned potential PET-MAD relaxed 8 starts at this site. r²SCAN relaxed 2 of the resulting forms and the unrelaxed site, and then the lowest with its ions moved as for a higher and a lower charge. HSE06 began from r²SCAN's lowest, from any near rival of another charge, from the unrelaxed site, and with those moves if a level lay near the Fermi level. Before r²SCAN's lowest form was chosen, another learned potential relaxed 64 distortions of the best so far, and r²SCAN relaxed 1 of the new forms that it gave. The lattice is the clean stack's. Every formation energy includes r²SCAN's step to a 4×4×1 mesh, which is −0.01 eV. The oxide's band edges are its bulk's in the same functional, lined up by the potential at its inner atoms. The cell is neutral, so any charge on the defect comes from the electrodes, whose Fermi level sets it. Every value is for this cell's 7.5 × 10¹³ defects per cm², with no correction to a lone defect. Inside the oxide that density favours smaller charges, lowers a positive defect's levels and raises a negative one's. No value has vibrations or temperature.", "known_errors": "Against 10 measured barriers for electrons, in stacks with stoichiometric interfaces, HSE06 was 1.34 eV off on average (42% of their size), mostly too low. That failed our check, as it did no better between like cases than predicting no change. Against 8 measured barriers for electrons, in stacks with oxidised interfaces, HSE06 was 0.80 eV off on average (25% of their size), mostly too low. That failed our check, as it did no better between like cases than predicting no change. A defect's shift of the barrier had the measured sign in 9 of 9 cases in HSE06, as a median over sites, though 7 of those medians were under 0.1 eV. No formation energy or size of a shift was checked. Where this model's barriers differ from a real gate's, a defect inside the oxide can take another charge there, and its energy differs by about its charge times that. In r²SCAN, doubling the cell's area (at one k-point) lowered the formation energies of charged defects inside the oxide by 0.07 to 0.21 eV in HfO₂ (four cases, averaging 3.5% of their mean size) and by 0.4 to 0.5 eV in SiO₂ (three, 23%). It moved two in amorphous Al₂O₃ by −0.1 and +0.7 eV, the second of which had rebuilt the small cell's glass, and two at an interface by up to 0.06 eV. A harder search, from other random starts, agreed within 0.02 eV in 22 of 23 sampled cases, and lowered one O vacancy in a glass by 1.4 eV (23%). Both used only PET-MAD. Further starts from another learned potential lowered 5 of 50 cases by over 0.1 eV, by a median of 0.4 eV (19%) and up to 4.8, and the method says whether this case had those. No search annealed, so a lower form can still be missed, above all in a glass.", "notes": ["In HSE06 charge +2 is only 0.04 eV higher, and may well be the lower for a lone defect.", "In HSE06 charge 0 is only 0.03 eV higher.", "In LAK charge 0 is only 0.06 eV higher.", "In LAK charge +1 is as low, within 0.01 eV.", "In r²SCAN charge 0 is only 0.04 eV higher.", "In r²SCAN charge +2 is only 0.01 eV higher, and may well be the lower for a lone defect.", "By a continuum model that is good to about a factor of two, with a charge of +2 its periodic copies raise the formation energy by roughly 0.1 eV, against a lone defect's between the same electrodes."], "conventions": "A formation energy exchanges atoms with O₂ molecules. Edges and peaks count from the Fermi level, and the near atoms' places from the defect, with z rising through the oxide from interface 1 to 2. The barrier runs from the Fermi level to the oxide's conduction edge, and HSE06's is for its own relaxed stack. The bands' shift fades towards a far electrode because the two are shorted. A peak is one in the density of Kohn–Sham states on the oxide's atoms near the defect, between −5 and +2.8 eV, and isn't a charge transition level. An orbital of both spins that lay wholly on those atoms would count as two states. The defect's charge state counts from the clean site, and is inferred from the count of electrons, the spin and the electrode's gain of Bader electrons, where those agree. Other charge states are given if they were found within 0.7 eV in r²SCAN, or 0.35 in HSE06. The electrode's gain is a tenth to four fifths of the charge, since the oxide's polarisation offsets part of it, and its outer layer can take part. The energy of moving this site's O atom elsewhere is the vacancy's formation energy plus that of the O in its new place, in a separate cell with r²SCAN's structure, so the two don't interact. A negative scavenging energy means that the electrode's interior would take it. An O that is added at the interface often takes another's site and pushes that one along it or into the oxide, so its energy depends on this model's structure.", "the_site_in_the_clean_stack_in_r²SCAN": [{"atom": "O176", "bonds_angstrom": ["Zr 2.05", "Hf 2.07", "Zr 2.18"], "bader_charge": -1.34}], "formation_energy_eV": {"HSE06": 6.33, "LAK": 6.39, "r²SCAN": 6.54}, "inferred_charge_state": {"HSE06": "+1", "LAK": "+2", "r²SCAN": "+1"}, "other_charge_states_found_eV_higher": {"HSE06": {"+2": 0.04, "0": 0.03}, "LAK": {"0": 0.06, "+1": 0.01}, "r²SCAN": {"0": 0.04, "+2": 0.01}}, "scavenging_energies_eV": {"between the electrode's inner atoms": {"HSE06": 6.37, "LAK": 6.39, "r²SCAN": 6.15}}, "moving_its_O_to_the_nearer_interface_eV": {"HSE06": 1.59, "LAK": 1.47, "r²SCAN": 1.54}, "electron_barrier_of_the_clean_interface_eV": {"HSE06": 1.57, "LAK": 1.29, "r²SCAN": 1.24}, "agreement_of_the_functionals": {"formation_energy": "the same sign in all, with a spread of 0.21 eV, or 3% of its mean size"}, "relaxed_structure": {"HSE06": {"bonds_angstrom": {"Zr187": {"O195": 2.05, "O207": 2.09, "O161": 2.12, "O192": 2.14, "O178": 2.22, "O166": 2.26}, "Hf157": {"O147": 2.04, "O146": 2.09, "O167": 2.11, "O131": 2.12, "O137": 2.21, "O162": 2.24}, "Zr186": {"O175": 2.0, "O206": 2.03, "O196": 2.05, "O162": 2.11, "O165": 2.29, "O191": 2.34, "O205": 2.64}}, "distances_across_the_vacancy_angstrom": {"Hf157–Zr186": {"now": 3.64, "clean": 3.41}, "Zr187–Hf157": {"now": 3.86, "clean": 3.71}, "Zr187–Zr186": {"now": 3.9, "clean": 3.74}}, "largest_move_of_a_host_atom_angstrom": {"within 5 Å": 0.26, "beyond": 0.17}, "near_atoms_angstrom": {"Zr187": [1.97, -0.07, 0.86], "Hf157": [-0.63, 0.97, -1.81], "Zr186": [-1.75, -1.24, 0.86], "O162": [-2.29, 0.32, -0.45], "O206": [-0.34, -1.0, 2.29], "O178": [1.67, 1.92, -0.1], "O175": [-0.64, -2.59, -0.11], "O146": [-0.52, -1.01, -2.46], "O166": [1.99, -1.88, -0.49], "O167": [-0.96, 2.57, -0.48], "O207": [1.19, 1.01, 2.47], "O147": [1.24, 0.98, -2.62], "O191": [-2.3, 0.64, 2.15], "Hf156": [0.5, -2.62, -1.81], "Hf217": [-0.63, 0.92, 3.38], "Zr183": [-2.59, 2.3, 0.84], "O195": [2.42, -1.68, 2.03], "O161": [3.57, 0.24, -0.5], "O131": [-2.36, 0.68, -3.0], "O165": [-3.42, -2.12, -0.43], "O192": [3.61, 0.7, 1.99], "O137": [-0.83, 2.82, -3.01], "O196": [-3.3, -1.78, 2.09], "O205": [-1.29, -3.41, 2.28]}}, "r²SCAN": {"bonds_angstrom": {"Zr187": {"O195": 2.07, "O207": 2.09, "O161": 2.16, "O192": 2.18, "O178": 2.23, "O166": 2.26, "O206": 2.69}, "Hf157": {"O147": 2.04, "O146": 2.09, "O167": 2.1, "O131": 2.13, "O137": 2.2, "O162": 2.24}, "Zr186": {"O175": 2.0, "O206": 2.03, "O196": 2.06, "O162": 2.12, "O165": 2.29, "O191": 2.35, "O205": 2.57}}, "distances_across_the_vacancy_angstrom": {"Hf157–Zr186": {"now": 3.63, "clean": 3.41}, "Zr187–Hf157": {"now": 3.83, "clean": 3.71}, "Zr187–Zr186": {"now": 3.84, "clean": 3.73}}, "new_bonds_between_host_atoms_angstrom": {"Zr186–O205": 2.57, "Zr187–O206": 2.69}, "largest_move_of_a_host_atom_angstrom": {"within 5 Å": 0.37, "beyond": 0.19}}, "r²SCAN's other form, which is the lowest in LAK": {"bonds_angstrom": {"Zr187": {"O195": 2.07, "O192": 2.1, "O207": 2.12, "O206": 2.12, "O178": 2.19, "O161": 2.22, "O166": 2.38}, "Hf157": {"O147": 2.04, "O131": 2.07, "O167": 2.08, "O146": 2.09, "O137": 2.13, "O162": 2.21}, "Zr186": {"O175": 2.01, "O206": 2.02, "O196": 2.07, "O162": 2.12, "O165": 2.22, "O191": 2.33, "O205": 2.44}}, "distances_across_the_vacancy_angstrom": {"Hf157–Zr186": {"now": 3.74, "clean": 3.41}, "Zr187–Hf157": {"now": 4.1, "clean": 3.71}, "Zr187–Zr186": {"now": 3.99, "clean": 3.73}}, "new_bonds_between_host_atoms_angstrom": {"Zr186–O205": 2.44, "Zr187–O206": 2.12, "Hf209–O237": 2.31, "Hf211–O229": 2.41, "Hf213–O222": 2.71, "O233–Zr246": 2.66}, "broken_bonds_angstrom": {"O192–Hf210": 2.99, "O206–Hf216": 3.32}, "largest_move_of_a_host_atom_angstrom": {"within 5 Å": 1.3, "beyond": 0.7}}}, "other_minima_without_the_electronic_search": {"HSE06": [{"eV_higher": 0.04}], "r²SCAN": [{"eV_higher": 0.04}]}, "electrons": {"HSE06": {"oxide_edges_nearest_the_defect_in_the_clean_stack_eV": {"valence": -4.21, "conduction": 1.36}, "those_edges_as_the_layer_of_defects_shifts_them_eV": {"valence": -4.33, "conduction": 1.23}, "peaks_that_it_adds_in_that_gap": [{"eV": -1.14, "state": "filled", "states_on_the_near_atoms": 0.9, "mostly_on": ["Zr187", "Hf157", "Zr186"]}, {"eV": 0.81, "state": "empty", "states_on_the_near_atoms": 0.8, "mostly_on": ["Zr187", "Hf157", "Zr186"]}], "bader_electrons_gained_by_the_electrode": 0.24, "bader_charges": {"Zr187": 2.49, "Hf157": 2.49, "Zr186": 2.65}, "their_changes_from_the_clean_stack": {"Zr187": -0.25, "Hf157": -0.29, "Zr186": -0.08}, "spin_on_the_near_atoms_muB": 0.89, "shift_of_the_oxide's_bands_eV_by_distance_from_that_interface": {"4 Å": -0.12, "7 Å": -0.15, "10 Å": -0.13, "12 Å": -0.08, "14 Å": -0.05}}, "LAK": {"oxide_edges_nearest_the_defect_in_the_clean_stack_eV": {"valence": -3.53, "conduction": 1.04}, "those_edges_as_the_layer_of_defects_shifts_them_eV": {"valence": -3.79, "conduction": 0.79}, "peaks_that_it_adds_in_that_gap": "none found", "bader_electrons_gained_by_the_electrode": 0.44, "bader_charges": {"Zr187": 2.73, "Hf157": 2.75, "Zr186": 2.71}, "their_changes_from_the_clean_stack": {"Zr187": -0.01, "Hf157": -0.03, "Zr186": -0.02}, "spin_on_the_near_atoms_muB": 0.0, "shift_of_the_oxide's_bands_eV_by_distance_from_that_interface": {"4 Å": -0.26, "7 Å": -0.3, "10 Å": -0.25, "12 Å": -0.14, "14 Å": -0.07}}, "r²SCAN": {"oxide_edges_nearest_the_defect_in_the_clean_stack_eV": {"valence": -3.45, "conduction": 1.01}, "those_edges_as_the_layer_of_defects_shifts_them_eV": {"valence": -3.57, "conduction": 0.88}, "peaks_that_it_adds_in_that_gap": [{"eV": -0.88, "state": "filled", "states_on_the_near_atoms": 0.9, "mostly_on": ["Zr187", "Hf157"]}, {"eV": 0.5, "state": "empty", "states_on_the_near_atoms": 0.8, "mostly_on": ["Zr187", "Hf157", "Zr186"]}], "bader_electrons_gained_by_the_electrode": 0.24, "bader_charges": {"Zr187": 2.44, "Hf157": 2.44, "Zr186": 2.62}, "their_changes_from_the_clean_stack": {"Zr187": -0.26, "Hf157": -0.29, "Zr186": -0.07}, "spin_on_the_near_atoms_muB": 0.88, "shift_of_the_oxide's_bands_eV_by_distance_from_that_interface": {"4 Å": -0.12, "7 Å": -0.16, "10 Å": -0.12, "12 Å": -0.08, "14 Å": -0.04}}}, "run_times": ["search of the defect's forms with the learned potential PET-MAD, 3 runs (257 to 259 atoms): 338 to 1,121 s each on 16 vCPUs (AMD EPYC).", "relaxation with r²SCAN, 14 runs (258 to 259 atoms): 137 to 1,338 s each on 16 vCPUs (AMD EPYC, Intel Xeon).", "single point with r²SCAN, 9 runs (257 to 259 atoms): 341 to 1,594 s each on 32 vCPUs (AMD EPYC, Intel Xeon).", "relaxation with r²SCAN, 6 runs (257 atoms): 597 to 2,244 s each on 32 vCPUs (AMD EPYC, Intel Xeon).", "relaxations with a learned potential, and not DFT, 3 runs (257 to 259 atoms): 5 to 16 s each on one shared H100.", "single point with r²SCAN (257 atoms): 73 s on one H200.", "single point with HSE06 (258 atoms): 244 s on one H100.", "relaxation with HSE06, 7 runs (257 to 258 atoms): 38 to 175 s each on one H200.", "single point with HSE06, 6 runs (257 to 259 atoms): 202 to 267 s each on one H200.", "single point with LAK, 6 runs (257 to 259 atoms): 1,555 to 4,152 s each on 32 vCPUs (AMD EPYC, Intel Xeon).", "survey of an interstitial's places with the learned potential PET-MAD, 2 runs (259 atoms): 132 to 220 s each on 16 vCPUs (AMD EPYC).", "single point with PBEsol, 3 runs (258 to 259 atoms): 601 to 1,032 s each on 32 vCPUs (AMD EPYC, Intel Xeon)."]}